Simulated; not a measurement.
{"formula": "Ba2BiAlO6", "space_group": "Fm-3m", "property": "Seebeck coefficient against doping and temperature", "of": {"carriers": "electrons"}, "method": {"name": "Boltzmann equation at a constant relaxation time, on HSE06's bands with spin–orbit coupling, as our own script fitted them to its levels and r²SCAN's", "program": "The DFT code and BoltzTraP2 26.3.1", "known_error": "In our tests on 16 doped crystals with gaps under 1 eV in r²SCAN, it missed 66 measured coefficients by 20 μV/K in the median, and nine in ten by under 70."}, "notes": ["BoltzTraP2 interpolated the bands from 56 k-points that symmetry leaves distinct, and misses further points near the edges by about 2 meV.", "Each mass is that of one parabolic band with as many electrons and the same conductivity or Seebeck coefficient.", "While one sign of carrier conducts, the coefficient depends on how the relaxation time changes with energy, and not on its length. The second set of values has scattering in proportion to the density of states, which in doped crystals missed measurements by more, nearly always falling short, and sometimes had the wrong sign.", "The highest power factor is sought among the dopings of 10¹⁷ to 10²¹ per cm³ that give the coefficient the carriers' own sign, and leave the Fermi level within 0.5 eV of the gap.", "Doping only moves the Fermi level in the static crystal's bands, which is crude at 10²¹ per cm³. Phonon drag and polarons are left out, and whether the crystal can be so doped or so heated isn't calculated."], "caution": "Some of these results are doubtful; see the notes after them.", "values": {"net_doping_per_cm3": [1e+18, 1e+19, 1e+20, 1e+21], "seebeck_coefficient_microvolt_per_K": {"300 K": [-279, -111, -30, null], "600 K": [-370, -184, -59, null], "900 K": [-425, -234, -86, null]}, "seebeck_coefficient_with_scattering_by_density_of_states_microvolt_per_K": {"300 K": [-229, -74, -12, null], "600 K": [-316, -135, -26, null], "900 K": [-368, -179, -42, null]}, "conductivity_over_relaxation_time_1e18_per_ohm_m_s": {"300 K": [0.14, 1.4, 11, null], "600 K": [0.14, 1.3, 11, null], "900 K": [0.13, 1.3, 11, null]}, "undoped_seebeck_coefficient_microvolt_per_K": {"900 K": -541}, "undoped_seebeck_coefficient_with_scattering_by_density_of_states_microvolt_per_K": {"900 K": -621}, "undoped_conductivity_over_relaxation_time_1e18_per_ohm_m_s": {"900 K": 0.0073}, "undoped_carriers_of_each_sign_per_cm3": {"900 K": 5.2e+16}, "fermi_level_above_the_conduction_band_bottom_eV": {"300 K": [-0.01, 0.08, 0.36, null], "600 K": [-0.09, 0.05, 0.35, null], "900 K": [-0.19, 0.01, 0.34, null]}, "conductivity_mass_in_electron_masses": {"300 K": [0.19, 0.2, 0.26, null], "600 K": [0.21, 0.21, 0.26, null], "900 K": [0.22, 0.22, 0.27, null]}, "seebeck_mass_in_electron_masses": {"300 K": [0.19, 0.19, 0.21, null], "600 K": [0.19, 0.19, 0.21, null], "900 K": [0.2, 0.2, 0.22, null]}, "highest_power_factor_over_relaxation_time_1e10_W_per_m_K2_s": {"300 K": 1.7, "600 K": 4.8, "900 K": 8.6}, "doping_at_that_power_factor_per_cm3": {"300 K": 7e+18, "600 K": 2e+19, "900 K": 4e+19}, "seebeck_coefficient_at_that_power_factor_microvolt_per_K": {"300 K": -134, "600 K": -134, "900 K": -133}, "gap_of_these_bands_eV": 1.24}, "structure": {"cell": {"a": 8.128}, "sites": [["Ba", "8c", 0.25, 0.25, 0.25], ["Bi", "4a", 0, 0, 0], ["Al", "4b", 0.5, 0.5, 0.5], ["O", "24e", 0.2597, 0, 0]], "relaxed_in": "r²SCAN", "starting_structure": "a calculated one from the Alexandria database"}, "ground_state": {"method": "r²SCAN", "program": "dft", "energy_above_hull_meV_per_atom": 27, "magnetic_order": "none"}, "notes_on_the_results": {"notes": ["The bands are r²SCAN's, corrected by a fit to HSE06's own levels at 52 k-points. Near the edges the fit misses a point that is left out of it by about 6 meV, on average.", "The bands have a gap of 1.24 eV, against a gap of 0.31 eV in r²SCAN with spin–orbit coupling.", "Within 0.3 eV of their bottom, the conduction bands have minima at Γ (one valley). Near the valence band's top the fit misses one of HSE06's own levels by 27 meV.", "The undoped values hang on the gap, and the coefficient above all on the assumption that electrons and holes have the same relaxation time. At 900 K they hold only for a perfect crystal, since a real one's defects can outnumber so few carriers. At 900 K the coefficient can be tens of μV/K off, since the sums count no state over 18 kT from the Fermi level. At 300 and 600 K the gap is too wide for the sums to give them.", "A null Seebeck coefficient at one doping is where the Fermi level would lie over 0.5 eV beyond the gap, which wasn't calculated.", "The remaining notes are on the crystal's structure and ground state.", "In r²SCAN, a gap as narrow as this crystal's is often half the real one, or less."]}, "run_times": {"this_property": ["r²SCAN+SOC single point with band energies, 2 runs (10 atoms, 5×5×5 k-mesh): 4 s (bands at 20 k-points) and 10 s (bands at 64 k-points) on 16 vCPUs (AMD EPYC).", "r²SCAN+SOC single point with band energies, 3 runs (10 atoms, 5×5×5 k-mesh): from 12 s (bands at 2 k-points) to 14 s (bands at 10 k-points) on 4 vCPUs (Intel Xeon), summing to 38 s.", "Gaussian-process model of a hybrid's correction to the bands, 3 runs: 1 to 2 s each on 4 vCPUs (AMD EPYC), summing to 4 s.", "HSE06+SOC single point with band energies, 2 runs (10 atoms, 3×3×3 k-mesh, light settings): 23 s (bands at 20 k-points) and 37 s (bands at 28 k-points) on 16 vCPUs (AMD EPYC).", "BoltzTraP2, band interpolation and Boltzmann transport (10 atoms, 12 bands, 56 irreducible k-points): 7 s on 4 vCPUs (AMD EPYC).", "BoltzTraP2, band interpolation and search for valleys (10 atoms, 12 bands, 56 irreducible k-points): 3 s on 4 vCPUs (AMD EPYC).", "Together these used 23 vCPU-minutes."]}}